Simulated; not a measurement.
{"formula": "Ba2InRuO6", "space_group": "P-3m1", "property": "a calculation that gave no result", "of": {"calculation": "the vibrations' shifts with pressure"}, "method": {"name": "the vibrations' shifts with pressure, for the crystal as relaxed in r²SCAN", "program": "dft"}, "notes": ["The remaining notes are on the crystal's structure and ground state.", "A real form can lie above another if it is made at high pressure or temperature. DFT can also misrank two forms, as r²SCAN puts rutile above anatase, and hcp Co above bcc.", "r²SCAN can choose the wrong magnetic order, or give one to a crystal that really has none."], "caution": "The crystal's structure or ground state is in some doubt; see the notes after the results.", "structure": {"cell": {"a": 5.862, "c": 14.509}, "sites": [["Ba", "2c", 0, 0, 0.2473], ["Ba", "2d", "1/3", "2/3", 0.0946], ["Ba", "2d", "1/3", "2/3", 0.4019], ["In", "1a", 0, 0, 0], ["In", "2d", "1/3", "2/3", 0.6514], ["Ru", "1b", 0, 0, 0.5], ["Ru", "2d", "1/3", "2/3", 0.8431], ["O", "6i", 0.1561, 0.8439, 0.5778], ["O", "6i", 0.1728, 0.8272, 0.9155], ["O", "6i", 0.513, 0.487, 0.2427]], "relaxed_in": "r²SCAN", "starting_structure": "a measured one from the Crystallography Open Database"}, "ground_state": {"method": "r²SCAN", "program": "dft", "energy_above_hull_meV_per_atom": 29, "magnetic_order": "antiferromagnetic"}, "notes_on_the_results": {"notes": ["No shifts with pressure are given, since the cell has a strain that costs next to nothing.", "The remaining notes are on the crystal's structure and ground state.", "The crystal lies 29 meV per atom above another structure of this formula, one from Alexandria in space group Fm-3m.", "Without a U, the gap in r²SCAN of a compound with moments on an open d shell can be several times too narrow.", "The ground state leaves out spin–orbit coupling, which is strong on Ru, and can change or remove the moments, and with them the order and any gap."]}, "run_times": {"this_calculation": ["r²SCAN relaxation in a fixed cell, 5 runs (60 atoms, 48 k-points, spin-polarised): from 2.7 min to 3.4 min (both of those: 9 steps) on 16 vCPUs, summing to 16 min."]}}